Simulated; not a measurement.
{"material": "amorphous Sn₄₀In₃₃Ge₂₇ oxide", "family": "amorphous oxide semiconductors", "design": {"base": "Sn", "second": "In", "second_percent": 33, "third": "Ge", "third_percent": 27, "fourth": null, "fourth_percent": 0}, "nominal_atomic_percent": {"Ge": 9.52, "In": 11.64, "O": 64.73, "Sn": 14.11}, "method": "One cell of this glass, which learned potentials quenched from the melt and DFT then relaxed. One cell's values scatter about the glass's. Springs kept the hot anions from pairing. So fast a quench leaves more disorder than a real glass has, and the composition may really crystallise or unmix. VASP then calculated the cells in r²SCAN+rVV10 at one k-point, without spin. A cell counts as relaxed if no force is over 0.15 eV/Å. A learned potential proposes how the ions follow a strain or a field, and directions in which it slides are pinned. That can leave one cell's modulus a fifth too high. The moduli are Voigt's averages, an upper bound. Neighbours are counted within 1.32 times the cation's usual distance to its three nearest anions, and their means are over the cations. The mean bond length averages each kind of bond's median. The formation energy is from the elements' crystals and molecules, whose runs had their own cutoff and k-meshes, with no correction. The electrons' responses are plain r²SCAN's. ε∞ is from our DFT code, by perturbation theory on a 3×3×3 mesh, with the cells as VASP had relaxed them. The ions' part of κ is VASP's, with Born charges from a finite field at one k-point. The spectrum is VASP's, of independent electrons on a 3×3×3 mesh, with the empty bands raised by HSE06's shift. Tauc's line is fitted where α is 30,000 to 200,000 per cm, and no gap is given where it ends well below the cells' lowest transitions. The index is at 633 nm, from our DFT code's ε∞, with that spectrum's dispersion.", "check_against_measurements": {"summary": "Against measurements on dense films and bulk glasses of oxides and oxynitrides, this method's mean error, and its root-mean-square error in a change, were: density 1% low and 5% (45 cases); Young's modulus 18% low and 21% (29 cases); index 1% high and 3% (34 cases); dielectric constant κ 3% low and 37% (76 cases); Tauc gap 13% low and 23% (31 cases, and 1 with no value). Over amorphous materials of all sorts, they were 1% high and 2% for 50 bond lengths, and 1% high and 13% for 53 coordination numbers. No formation energy or thermal conductivity was compared. Those cases had ε∞ from VASP's finite field at one k-point, so the index and κ with our DFT code's ε∞ haven't been compared with measurements.", "properties": {"density": {"bar": "met", "least_change_taken_as_resolved": "12%"}, "Young's modulus": {"bar": "missed, with an error in a change of 21% (23% among films), against a bar of 11% and 64% for predicting no change", "least_change_taken_as_resolved": "26%"}, "refractive index": {"bar": "missed, with an error in a change of 4.1% among films, against a bar of 3.5% and 19% for predicting no change", "least_change_taken_as_resolved": "7%"}, "dielectric constant κ": {"bar": "missed, with an error in a change of 37% (45% among films), against a bar of 15% and 90% for predicting no change", "least_change_taken_as_resolved": "57%"}, "mean bond length": {"bar": "missed, with an error in a change of 2.7% among films, against a bar of 2% and 22% for predicting no change", "least_change_taken_as_resolved": "4%"}, "mean coordination number": {"bar": "missed, with an error in a change of 13% (15% among films), against a bar of 10% and 69% for predicting no change", "least_change_taken_as_resolved": "17%"}}}, "atoms_in_the_cell": {"Ge": 9, "In": 12, "O": 66, "Sn": 15}, "density_g_per_cm3": 6.39, "youngs_modulus_gpa": 122.496, "mean_coordination": 5.667, "mean_bond_length_angstrom": 2.057, "formation_energy_ev_per_atom": -1.775, "static_dielectric_constant": 15.89, "refractive_index": 2.1, "bulk_modulus_gpa": 119.459, "shear_modulus_gpa": 46.083, "electronic_dielectric_constant": 4.204, "hse06_gap_between_levels_at_gamma_ev": 2.402, "failures": [], "structure_from_the_learned_potential": {"cubic_cell_side_angstrom": 10.877, "positions_angstrom": {"Ge": [[7.452, 4.921, 8.985], [0.882, 4.91, 5.515], [10.157, 7.136, 7.124], [6.752, 9.095, 2.872], [1.899, 7.655, 4.089], [5.104, 10.078, 6.253], [3.657, 8.659, 10.261], [9.688, 3.507, 10.851], [0.26, 6.092, 1.658]], "In": [[2.401, 8.26, 7.128], [7.93, 8.832, 5.702], [4.471, 5.666, 8.811], [1.219, 5.57, 9.222], [5.209, 6.946, 5.194], [4.303, 3.861, 5.652], [5.424, 1.708, 8.596], [4.389, 0.702, 3.472], [10.656, 2.498, 7.373], [0.081, 10.445, 5.662], [9.594, 3.126, 3.186], [5.023, 3.598, 0.387]], "O": [[5.805, 2.262, 1.781], [7.247, 6.678, 5.804], [5.033, 5.397, 3.556], [6.004, 3.905, 9.244], [2.81, 10.137, 10.045], [1.004, 1.445, 5.886], [6.032, 0.468, 5.3], [7.293, 1.483, 7.615], [8.12, 9.999, 1.834], [0.611, 2.17, 2.737], [3.589, 7.596, 3.626], [0.185, 4.521, 3.916], [9.018, 2.284, 1.151], [5.829, 10.547, 2.359], [5.383, 8.907, 10.118], [0.82, 4.259, 7.165], [4.465, 0.012, 7.739], [8.381, 4.509, 7.626], [2.863, 0.031, 2.307], [10.669, 9.511, 0.848], [4.339, 8.436, 6.451], [9.319, 2.608, 9.321], [8.126, 4.703, 3.642], [9.94, 8.589, 6.223], [4.153, 2.055, 10.165], [0.488, 3.816, 10.194], [2.932, 3.135, 1.288], [0.383, 8.909, 9.082], [1.571, 8.935, 5.185], [3.623, 10.815, 5.28], [10.797, 10.441, 3.409], [9.47, 6.939, 1.878], [6.673, 9.343, 7.275], [5.99, 8.883, 4.527], [10.018, 5.865, 5.871], [9.101, 7.161, 8.516], [6.47, 6.422, 8.847], [9.237, 2.923, 5.65], [4.043, 2.534, 7.156], [8.513, 4.928, 10.439], [3.275, 8.027, 0.952], [0.625, 7.593, 2.857], [4.648, 5.644, 0.281], [6.977, 1.032, 10.343], [4.473, 2.767, 3.85], [2.328, 3.836, 4.903], [7.985, 7.653, 10.786], [8.853, 10.819, 5.505], [10.231, 0.515, 8.09], [10.212, 4.506, 1.503], [0.31, 6.675, 10.82], [4.46, 5.617, 6.689], [0.924, 1.103, 0.033], [2.893, 4.434, 9.375], [1.948, 5.542, 2.083], [6.74, 4.546, 1.476], [1.739, 10.22, 7.352], [6.251, 7.515, 2.078], [7.759, 1.931, 3.455], [1.863, 6.367, 5.297], [6.552, 3.513, 5.428], [0.916, 6.866, 7.67], [3.204, 7.409, 9.0], [1.735, 1.712, 8.536], [8.292, 8.397, 3.687], [8.483, 9.676, 9.438]], "Sn": [[8.176, 4.895, 5.675], [8.485, 0.774, 9.054], [6.305, 3.656, 3.295], [9.872, 8.246, 10.231], [4.24, 6.626, 1.959], [7.714, 6.209, 1.281], [7.674, 1.553, 5.573], [2.243, 2.673, 10.273], [7.315, 0.983, 1.481], [1.95, 3.667, 2.943], [6.944, 8.394, 9.077], [1.037, 0.355, 1.908], [2.789, 1.019, 6.795], [1.074, 10.721, 9.232], [9.819, 8.934, 2.557]]}}, "structure_relaxed_by_dft": {"cubic_cell_side_angstrom": 10.815, "positions_angstrom": {"Ge": [[7.458, 4.913, 8.89], [0.808, 4.995, 5.387], [10.107, 7.057, 7.2], [6.713, 9.016, 2.889], [1.966, 7.698, 4.116], [5.087, 9.985, 6.152], [3.648, 8.659, 10.267], [9.666, 3.464, 10.739], [0.26, 5.924, 2.012]], "In": [[2.364, 8.15, 7.124], [7.904, 8.757, 5.765], [4.485, 5.637, 8.729], [1.396, 5.794, 9.533], [5.153, 6.921, 5.154], [4.184, 3.884, 5.55], [5.421, 1.73, 8.415], [4.344, 0.623, 3.403], [10.626, 2.49, 7.292], [0.036, 10.389, 5.687], [9.595, 3.126, 3.124], [5.03, 3.517, 0.271]], "O": [[5.712, 2.169, 1.764], [7.161, 6.645, 5.753], [4.918, 5.267, 3.52], [5.992, 3.886, 9.102], [2.8, 10.127, 10.009], [1.009, 1.418, 5.797], [5.939, 0.559, 5.209], [7.3, 1.497, 7.488], [8.092, 9.916, 1.86], [0.701, 2.247, 2.705], [3.643, 7.583, 3.623], [0.096, 4.84, 3.708], [9.025, 2.168, 1.081], [5.773, 10.418, 2.294], [5.38, 8.865, 10.151], [0.696, 4.262, 6.974], [4.463, 0.009, 7.64], [8.303, 4.45, 7.481], [2.78, 0.047, 2.26], [10.621, 9.506, 0.927], [4.304, 8.356, 6.469], [9.345, 2.546, 9.198], [8.002, 4.781, 3.492], [9.887, 8.575, 6.385], [4.131, 2.017, 9.961], [0.522, 3.867, 10.137], [2.991, 3.115, 1.107], [0.407, 8.788, 9.149], [1.546, 8.95, 5.197], [3.591, 10.677, 5.199], [10.704, 10.452, 3.435], [9.44, 6.878, 2.084], [6.662, 9.301, 7.326], [5.944, 8.897, 4.592], [9.913, 5.954, 5.791], [9.042, 7.062, 8.59], [6.456, 6.41, 8.783], [9.187, 2.977, 5.42], [4.005, 2.504, 6.995], [8.477, 4.845, 10.344], [3.216, 7.986, 0.993], [0.701, 7.577, 2.908], [4.574, 5.581, 0.235], [6.934, 1.049, 10.231], [4.161, 2.737, 3.696], [2.184, 3.88, 4.838], [7.955, 7.544, 0.061], [8.765, 10.751, 5.445], [10.17, 0.438, 7.957], [10.029, 4.466, 1.472], [0.326, 6.656, 0.245], [4.458, 5.58, 6.629], [0.882, 1.127, 10.805], [2.87, 4.434, 9.197], [2.087, 5.446, 2.146], [6.664, 4.454, 1.38], [1.741, 10.118, 7.357], [6.211, 7.389, 2.198], [7.72, 1.944, 3.349], [1.894, 6.413, 5.34], [6.449, 3.491, 5.27], [0.919, 6.733, 7.739], [3.169, 7.357, 9.038], [1.688, 1.697, 8.415], [8.24, 8.367, 3.758], [8.472, 9.623, 9.525]], "Sn": [[8.114, 4.906, 5.548], [8.444, 0.745, 8.948], [6.225, 3.606, 3.192], [9.835, 8.147, 10.33], [4.13, 6.511, 1.931], [7.734, 6.082, 1.478], [7.629, 1.563, 5.446], [2.227, 2.682, 10.093], [7.285, 0.937, 1.426], [2.284, 3.499, 2.895], [6.951, 8.341, 9.132], [0.956, 0.377, 1.865], [2.773, 0.957, 6.715], [1.046, 10.637, 9.19], [9.788, 8.882, 2.641]]}}, "run_times": ["r²SCAN response to a field in our DFT code, 4 runs (99 to 102 atoms): 25 to 33 s each on one H100."]}